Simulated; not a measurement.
{"formula": "Zr2V2C3", "space_group": "C2/m", "property": "vacancy", "of": {"defect": "C vacancy", "site": ["C", "2a", 0, 0, 0], "charge": 0}, "method": {"name": "r²SCAN supercell, relaxed in a fixed cell", "program": "dft", "known_error": "In 25 pure metals the vacancy's energy was 0.3 eV from the measured one on average and up to 1.1 eV off; no alloy or metallic compound was checked, and of magnetic compounds only two oxides, whose O vacancies were 0.3 and 0.9 eV too high."}, "notes": ["It is in a supercell of 63 atoms that repeats every 9.5 Å.", "In the compound the chemical potential of C is at most its element's, and wherever it is lower, the vacancy costs less by as much.", "An element's sites are numbered in the order in which the structure lists them."], "structure": {"cell": {"a": 10.905, "b": 3.175, "c": 5.309, "beta": 108.89}, "sites": [["Zr", "4i", 0.3882, 0, 0.162], ["V", "4i", 0.1519, 0, 0.3388], ["C", "2a", 0, 0, 0], ["C", "4i", 0.2476, 0, 0.7356]], "relaxed_in": "r²SCAN", "starting_structure": "a calculated one, made by putting other elements into a structure from the Materials Project or the Crystallography Open Database and relaxing it with the learned potential PET-OMat"}, "values": {"formation_energy_with_its_atom_put_in_its_element_eV": 2.32, "the_same_with_no_atom_moved_eV": 2.53, "element_as": "graphite (space group P6_3/mmc)", "change_of_net_moment_muB": 0.0}, "ground_state": {"method": "r²SCAN", "program": "dft", "energy_above_hull_meV_per_atom": 4, "magnetic_order": "none"}, "notes_on_the_results": {"notes": ["Of the sites that DFT relaxed, the cheapest is C1.", "Relaxing moves the nearest atoms: 2 V by 0.05 Å outwards; 4 Zr by 0.05 Å outwards.", "A learned potential (PET-OMat) gave DFT its first guesses, and found no other low minimum by pushing the atoms around this vacancy. Also relaxed: C2, 0.24 eV higher (its largest move is V's 0.16 Å). That comparison is only on the relaxation's coarser k-points."]}, "run_times": {"this_property": ["The learned potential PET-OMat, relaxations of a supercell with a vacancy (62 atoms, 2 defect positions): 28 s on 16 vCPUs (AMD EPYC).", "r²SCAN relaxation in a fixed cell, 3 runs (3×3×3 k-mesh): from 26 s (63 atoms, 4 steps) to 44 s (62 atoms, 5 steps) on 16 vCPUs (AMD EPYC), summing to 98 s.", "r²SCAN single point, 5 runs (62 atoms): from 50 s to 1.8 min (both of those: 3×3×3 k-mesh, spin-polarised) on 16 vCPUs (AMD EPYC), summing to 6.5 min.", "r²SCAN single point, 4 runs: from 5 s (7 atoms, 243 k-points) to 65 s (62 atoms, 3×3×3 k-mesh) on 4 vCPUs, summing to 2.1 min.", "Together these used 2.4 vCPU-hours.", "Its runs, timed or not, include those on the perfect crystal, but not any shared ones behind its element's energy."]}}